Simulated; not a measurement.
{"formula": "Ba3Te2O9", "space_group": "P6_3/mmc", "property": "point defect", "of": {"defect": "F on O's site", "site": ["O", "12k", 0.1634, 0.3268, 0.0911]}, "method": {"name": "r²SCAN supercell at one k-point, searched from several starting structures in PBEsol, relaxed in VASP, given its energies by single points in our DFT code, corrected for its size, and set against HSE06's band edges", "program": "VASP 6.6.1 for the supercells' structures, with our DFT code for their energies, our DFT code for the band edges and the permittivity, and pydefect 0.10.1 for the correction", "known_error": "Twenty donors' levels were 0.15 eV from measured ones on average, but the seven deeper than 0.1 eV were 0.4 off and the worst 1.4; formation energies were 0.5 eV off for Schottky and Frenkel pairs, nearly all in halides, and a like calculation of neutral oxygen vacancies was 0.8 eV off. All those tests but the oxygen vacancies' had VASP's energies for the supercells, and not our DFT code's. The cells weren't relaxed again in our DFT code, which would usually change the energies only slightly. A capture's relaxation and emission peak are more sensitive to that."}, "notes": ["Charges from +1 to −1 were calculated, in a supercell of 84 atoms whose images lie 10.2 Å apart. There, at one mean-value k-point, away from Γ, VASP relaxed nine defect structures with PBEsol, and then, with r²SCAN, the best at each charge that the defect held. A relaxation stops, often at its first step in the second functional, once it is predicted to gain under 4 meV more in the first or 8 meV in the second, and that gain is counted. One that runs out of steps may have up to 50 meV left. The size correction (after Kumagai and Oba) uses a static permittivity of 15.2 to 17.3 by axis. Of two sites it is on the one that is lowest at a charge of +1, by 0.01 eV in PBEsol. Its other charges were started only there, and on another site its levels may differ.", "The remaining notes are on the crystal's structure and ground state.", "The gap in r²SCAN is typically 20 to 30% too narrow, by our tests."], "caution": "Some of these results are doubtful; see the notes after them.", "structure": {"cell": {"a": 5.88, "c": 14.359}, "sites": [["Ba", "2c", "1/3", "2/3", 0.25], ["Ba", "4f", "1/3", "2/3", 0.5608], ["Te", "4e", 0, 0, 0.1495], ["O", "6h", 0.8572, 0.7144, 0.25], ["O", "12k", 0.1634, 0.3268, 0.0911]], "relaxed_in": "r²SCAN", "starting_structure": "a measured one from the Crystallography Open Database"}, "values": {"host_band_gap_eV": 4.49, "stable_charges": [1, -1], "transition_levels": [{"charges": "+1/-1", "above_valence_band_eV": 2.8, "below_conduction_band_eV": 1.69}], "formation_energy_with_fermi_level_at_valence_band_top_eV": {"+1": -1.4, "0": 1.8, "-1": 4.19}, "formation_energy_with_fermi_level_in_mid_gap_eV": 0.84, "growth_for_these_energies": {"favours_the_defect": "most", "chemical_potentials_from_elements_at_0_K_eV": {"F": -3.47, "O": -1.21}, "in_equilibrium_with": ["solid BaTeO₄ from the Materials Project", "solid BaF₂ from the Materials Project", "solid BaTeO₃ from the Materials Project"]}, "capture_of_a_carrier": {"charge_before": -1, "captures": "hole", "zero_phonon_line_eV": 2.39, "relaxation_energy_eV": null, "mean_phonon_energy_meV": null, "huang_rhys_factor": null, "classical_barrier_to_nonradiative_capture_eV": null, "emission_peak_if_radiative_eV": null, "emission_width_at_300_K_eV": null}}, "ground_state": {"method": "r²SCAN", "program": "our DFT code", "energy_above_hull_meV_per_atom": 0, "magnetic_order": "none"}, "notes_on_the_results": {"notes": ["Aligned by the mean electrostatic potential, HSE06's valence-band top lies 0.84 eV below r²SCAN's, and its conduction-band bottom 0.31 eV above r²SCAN's, whose gap is 3.34 eV with the supercell's settings. These values leave out spin–orbit coupling, which hardly changes the ground state's gap. Unless it is said below, a deep level stays put while those edges move, so its depth changes by that edge's shift.", "The formation energies and levels are from single points in our DFT code with r²SCAN, at the same k-point, on the structures that VASP relaxed: the perfect cell's and the defect's at charges of +1, 0 and −1. The elements' energies are our DFT code's too, as the chemical potentials are. The structures, the spins, the orbitals that decide which states count and the relaxation that follows a capture are VASP's. So are r²SCAN's own gap and band edges above, and the energy by which the perfect crystal traps a carrier, which therefore compares only roughly with the energies here.", "The level (+1/−1) takes more than one electron at once (negative U), and there the charge 0 lies 0.41 eV higher.", "At a charge of +1, it has 1 Te at 1.99 Å, where O had 1 Te at 1.86 Å. At a charge of −1, it has 4 Ba at 2.50 to 2.94 Å, 1 Te at 2.60 Å and 4 O at 2.63 to 3.03 Å, where O had 1 Te at 1.86 Å, 3 Ba at 2.86 to 2.97 Å and 2 O at 3.10 Å, and lies 0.6 Å off the site.", "At a charge of −1 the defect can capture a hole from the valence-band top, which frees 2.39 eV. The energy that the atoms then give to phonons is uncertain, since before they move the captured carrier may lie partly in a band, so it isn't given, and nor is what follows from it. Any error in HSE06's gap passes into these energies. This capture is at the level (0/−1), 2.39 eV above the valence-band top and 2.10 eV below the conduction-band bottom. That isn't among the levels above, since the state at a charge of 0 misses being stable by 0.41 eV where it comes nearest. In that state, with one unpaired electron and 95% of the atoms' spin on one Te, four O and one F, it has 1 Te at 2.31 Å, 4 Ba at 2.65 to 3.01 Å and 2 O at 2.76 Å, where O had 1 Te at 1.86 Å and 4 Ba at 2.78 to 2.97 Å, and lies 0.3 Å off the site. The hole is taken from its band's edge, though by this method it first traps itself in this crystal, by 0.62 eV, which would lower the zero-phonon line by as much.", "F₂ and O₂ are taken as no richer than at 1000 K and 1 bar, and all else is at 0 K. With the Fermi level less than 1.40 eV above the valence-band top, or less than 0.30 eV below the conduction-band bottom, its energy is below zero, so it would form until it had pushed the Fermi level back.", "Only the nearest neighbours are listed, so longer bonds may be left out. HSE06 often makes so wide a gap too narrow, by a few tenths of an eV or, in the widest, by over 2 eV, so levels may lie further from one edge or both than is given, and one just inside the true gap may be missed. The edges' error also passes into the formation energies of charged states, and of those with a shallow or localised carrier."]}, "run_times": {"this_property": ["Our DFT code, HSE06 single point with band energies (28 atoms, 32 k-points, bands at 1 k-point): 1.8 min on 16 vCPUs (AMD EPYC).", "Our DFT code, r²SCAN single point with band energies (28 atoms, 50 k-points, bands at 4 k-points): 19 s on 4 vCPUs (AMD EPYC).", "Our DFT code, r²SCAN DFPT Γ-point phonons, permittivity and Born charges with their ground state (28 atoms, 32 k-points, further k-points of its own for the field's response): 91 s on 16 vCPUs (AMD EPYC).", "pydefect, finite-size charge corrections, 9 runs: 2 to 5 s each on 4 vCPUs, summing to 25 s.", "Our DFT code, r²SCAN single point, 4 runs (84 atoms, 1 k-point): from 19 s to 69 s (spin-polarised) on 4 vCPUs (Intel Xeon), summing to 2.4 min.", "Its runs, timed or not, include those on the perfect crystal, and any on an element, but not those behind its hull of competing phases."]}}